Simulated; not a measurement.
{"molecule": "Ir(MeCp)(CO)2", "what": "The cross section and rate for the ionisation of dicarbonyl(methylcyclopentadienyl)iridium by electrons, with its polarisability, in the gas", "formula": "C8H7IrO2", "ligands": {"MeCp": "methylcyclopentadienyl", "CO": "carbonyl"}, "about": "Each species is calculated as one molecule in vacuum, in its lowest form found. Molecules are chosen to fill series, and some have never been made.", "series": ["The ions of M(MeCp)(CO)2, in the gas", "The ions of Ir(CO)2X, in the gas", "The ions of Ir(MeCp)(CO)ₙ, in the gas"], "method": {"structure": "The lowest form found of the neutral, a singlet, from starts that the learned potential OrbMol-v2 proposed. It was relaxed in ωB97X-D3(BJ), in PySCF.", "cross_section": "The binary-encounter-Bethe (BEB) model of Kim and Rudd (Phys. Rev. A 50, 3954), a formula with no fitted constant, on the binding and kinetic energies of Hartree–Fock orbitals from PySCF 2.15.1. Those are in def2-TZVP. The level with the largest share (98%) of the orbital that ωB97X-D3(BJ)'s ion lacks is moved to ωB97M-V's vertical ionisation energy, as is any that lies above that, and the others keep Hartree–Fock's energies, which are often too deep. The rates depend strongly on those levels, so they're rougher than the peak. It's the total over all the ions that a collision gives, but leaves out excitation followed by autoionisation. Orbitals of like energies are listed together. Atoms beyond Ne have that basis uncontracted, and SBKJC core potentials, after Huo and Kim (Chem. Phys. Lett. 319, 576). Ionisation from those cores is left out.", "on_G₀W₀'s_levels": "The same sum, on ωB97X-D3(BJ)'s orbitals in that basis, with their binding energies from PySCF's G₀W₀ (density-fitted, by analytic continuation), and with no level moved. Each estimates a band of the photoelectron spectrum, without spin–orbit coupling, though beyond about 20 eV a real band often breaks up into satellites. Levels that DFT puts deeper than 40 eV only keep DFT's energies, and are marked so. A level's make-up is Löwdin's, in the free atoms' orbitals.", "dipole_and_polarisability": "ωB97M-V without its VV10 term, in PySCF, with all electrons in x2c-TZVPPall and diffuse functions. The polarisability is the electronic part alone, from the dipole in small static fields."}, "checks_against_measurements": ["On 1 measured peak cross section of a transition metal's compound, BEB on Hartree–Fock's levels is off by 0.30 Å² (2.0%), but that is too few to judge. BEB on G₀W₀'s levels is off by 9.7%.", "The rates, and the cross sections away from the peak, aren't checked.", "On 23 measured first photoelectron bands of transition metals' compounds (mostly closed shells), G₀W₀ is off by a mean of 0.25 eV (2.6%) and at most 0.7 eV, which passes the limit of 5% that was set beforehand. Their deeper levels aren't checked.", "On 16 measured polarisabilities (of hydrides, halides, three metallocenes and OsO4), ωB97M-V is off by a mean of 0.31 Å³ (3.6%), which passes the limit of 6% that was set beforehand, as do its trends. It had no case like this one, so this counts as unchecked."], "vertical_ionisation_energy_eV": {"ωB97M-V": 7.54, "PBE0-D3(BJ)": 7.52, "r²SCAN-D4": 7.49, "B2GP-PLYP-D3(BJ)": 7.59}, "Hartree–Fock_orbitals_[binding_eV,kinetic_eV,electrons]": [[7.7, 38.1, 2, "moved to the ionisation energy"], [10.0, 50.9, 2], [10.2, 33.9, 2], [10.9, 55.3, 2], [11.6, 55.2, 2], [11.9, 43.7, 2], [14.2, 34.8, 2], [14.6, 31.0, 2], [14.8, 38.8, 2], [15.4, 36.2, 2], [16.1, 33.3, 4], [16.3, 29.4, 2], [16.5, 50.3, 2], [17.1, 50.2, 6], [18.1, 53.5, 2], [18.8, 51.5, 2], [19.3, 33.1, 2], [20.5, 34.6, 2], [21.0, 35.7, 2], [21.4, 67.0, 2], [22.1, 58.0, 2], [25.2, 38.7, 2], [27.1, 41.4, 2], [28.3, 38.3, 2], [32.9, 37.8, 2], [40.3, 77.0, 4], [66.9, 59.9, 6], [114.3, 45.7, 2], [307.3, 436.0, 16], [561.3, 794.4, 4]], "BEB_cross_section_Å²": {"8 eV": 0.104, "10 eV": 0.582, "12 eV": 1.55, "15 eV": 3.42, "20 eV": 7.58, "30 eV": 14.8, "50 eV": 21.2, "70 eV": 23.0, "100 eV": 22.8, "200 eV": 18.7, "500 eV": 11.3, "1000 eV": 6.9}, "its_peak": {"eV": 81, "Å²": 23.1}, "BEB_rate_coefficient_for_Maxwellian_electrons_m³_per_s": {"kT = 2 eV": {"value": 8.7e-16, "with_the_methods'_highest_and_lowest_ionisation_energies": [8.5e-16, 8.9e-16]}, "kT = 3 eV": {"value": 5.4e-15, "with_the_methods'_highest_and_lowest_ionisation_energies": [5.4e-15, 5.5e-15]}, "kT = 5 eV": {"value": 3.1e-14, "with_the_methods'_highest_and_lowest_ionisation_energies": [3e-14, 3.1e-14]}, "kT = 10 eV": {"value": 1.5e-13, "with_the_methods'_highest_and_lowest_ionisation_energies": [1.5e-13, 1.5e-13]}}, "on_G₀W₀'s_levels": {"G₀W₀_levels_[binding_eV,kinetic_eV,electrons,make-up]": [[7.5, 43.0, 2, "58% C 2p, 24% Ir 5d"], [8.3, 50.3, 2, "77% Ir 5d"], [9.3, 53.3, 2, "72% Ir 5d"], [9.8, 38.5, 2, "67% C 2p"], [10.1, 56.5, 2, "67% Ir 5d, 22% O 2p"], [10.8, 43.6, 2, "51% C 2p, 39% Ir 5d"], [13.1, 35.6, 2, "70% C 2p, 27% H 1s"], [13.4, 32.3, 2, "72% C 2p"], [13.4, 39.7, 2, "86% C 2p"], [14.0, 37.2, 2, "72% C 2p, 21% H 1s"], [14.6, 36.2, 2, "64% C 2p, 24% H 1s"], [14.8, 40.4, 2, "50% C 2p, 26% O 2p"], [15.0, 31.6, 2, "61% C 2p, 27% H 1s"], [15.0, 52.5, 2, "62% O 2p, 31% C 2p"], [15.1, 47.7, 4, "50% O 2p, 38% C 2p"], [15.5, 46.7, 2, "49% O 2p, 39% C 2p"], [15.9, 57.8, 2, "36% O 2p, 24% Ir 5d"], [16.2, 54.1, 2, "43% O 2p, 29% C 2p"], [17.4, 34.6, 2, "57% C 2p, 20% H 1s"], [18.3, 35.6, 2, "48% C 2p, 22% H 1s"], [18.4, 63.6, 2, "32% O 2p, 28% C 2s"], [18.7, 36.6, 2, "50% C 2p, 24% C 2s"], [18.9, 52.4, 2, "32% C 2s, 22% C 2p"], [22.0, 39.6, 2, "45% C 2s, 28% C 2p"], [23.2, 42.2, 2, "55% C 2s, 30% C 2p"], [24.4, 39.1, 2, "57% C 2s, 24% C 2p"], [27.7, 38.3, 2, "62% C 2s, 25% C 2p"], [33.9, 78.1, 4, "57% O 2s"], [59.7, 60.6, 4, "98% Ir 5p", "DFT's"], [60.5, 60.1, 2, "97% Ir 5p", "DFT's"], [103.1, 46.7, 2, "95% Ir 5s", "DFT's"], [281.1, 435.4, 16, "99% C 1s", "DFT's"], [524.6, 793.7, 4, "100% O 1s", "DFT's"]], "BEB_cross_section_Å²": {"8 eV": 0.113, "10 eV": 0.918, "12 eV": 2.38, "15 eV": 4.83, "20 eV": 10.4, "30 eV": 18.7, "50 eV": 25.7, "70 eV": 27.3, "100 eV": 26.8, "200 eV": 21.6, "500 eV": 12.9, "1000 eV": 7.87}, "its_peak": {"eV": 76, "Å²": 27.4}, "BEB_rate_coefficient_for_Maxwellian_electrons_m³_per_s": {"kT = 2 eV": 1.3e-15, "kT = 3 eV": 7.7e-15, "kT = 5 eV": 4.2e-14, "kT = 10 eV": 2e-13}, "agreement": "Its first level, at 7.47 eV, is 1% below ωB97M-V's vertical ionisation energy without its spin–orbit shift. Its peak is 18% above that on Hartree–Fock's levels, and its rate at kT = 3 eV is 42% above theirs."}, "in_ωB97M-V": {"dipole_moment_D": 3.87, "mean_polarisability_Å³": 19.2}, "atoms_in_ωB97X-D3(BJ)_Å": "Ir 0.000 0.000 0.000; C 0.873 -1.907 0.907; C 1.716 -0.776 1.223; C 3.170 -0.643 0.867; C 0.967 0.112 2.061; C -0.354 -0.419 2.172; C -0.399 -1.687 1.487; H 1.172 -2.770 0.314; H 3.796 -1.143 1.624; H 3.382 -1.104 -0.108; H 3.469 0.414 0.820; H 1.334 1.035 2.506; H -1.175 0.026 2.733; H -1.262 -2.348 1.421; C 0.821 0.476 -1.596; O 1.364 0.759 -2.570; C -1.575 0.796 -0.592; O -2.556 1.286 -0.937", "run_times": ["ωB97X-D3(BJ) relaxations of a neutral species, with its vibrations, and its single points in four functionals and with spin–orbit coupling, and its ions at that structure, its Hartree–Fock orbitals and its dipole in small fields, in PySCF (18 atoms): 1,783 s on 16 vCPUs (Intel Xeon).", "ωB97X-D3(BJ) single points of a neutral and its cation, with the neutral's Hartree–Fock orbitals and G0W0 levels, in PySCF (18 atoms): 199 s on 16 vCPUs (AMD EPYC)."]}